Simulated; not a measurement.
{"formula": "MgNiTiO(PO4)2", "space_group": "Pnma", "property": "electric field gradients and quadrupole couplings", "method": {"name": "r²SCAN+U (U = 2.4 eV on Ni and 1.4 eV on Ti)", "program": "our DFT code", "known_error": "In our tests on 74 crystals, none a known magnet or with a U, 83 quadrupole couplings lay typically 10% from the measured ones, but small ones can be far off, and in four salts with nearly degenerate d orbitals Fe's Mössbauer splittings were mostly 1.6 to 3 times too large."}, "notes": ["The gradients are for atoms at rest. Vzz is the tensor's principal value of largest size. A coupling is the size of eQVzz/h, for the isotope's tabulated quadrupole moment Q (Stone, IAEA, INDC(NDS)-0833, 2021). A site's number counts its element's sites in the structure's order.", "The gradient at Ni is less sure than the known error says. In our repeats of gradients over 0.3 × 10²¹ V/m² that passed our other checks, our DFT code's and VASP's sizes differed by over a quarter at 17 of 48 sites of Ni and 12 of 44 of Ir, against 4% of all others.", "The gradients are those of the magnetic state, whose order, uneven filling of the orbitals or slight distortion can give a site a gradient or an asymmetry that the structure's symmetry forbids. Where it makes a site's atoms differ, the largest is given. An NQR line leaves out the hyperfine field of that order, which would split it.", "The remaining notes are on the crystal's structure and ground state.", "In our tests on oxides of divalent Mn or Ni, the gap in r²SCAN with a U was mostly too narrow, by up to 1.8 eV.", "r²SCAN+U can choose the wrong magnetic order, or give one to a crystal that really has none."], "caution": "Some of these results are doubtful; see the notes after them.", "values": {"sites": {"Mg": {"Vzz_1e21_V_per_m2": 1.57, "asymmetry": 0.35, "isotope": "25Mg", "quadrupole_coupling_size_MHz": 7.56, "highest_NQR_line_MHz": 2.22}, "Ni": {"Vzz_1e21_V_per_m2": -0.56, "asymmetry": 0.96, "isotope": "61Ni", "quadrupole_coupling_size_MHz": 2.18, "highest_NQR_line_MHz": 1.25}, "Ti": {"Vzz_1e21_V_per_m2": -3.5, "asymmetry": 0.38, "Vzz_axis": "towards a neighbouring O", "isotope": "49Ti", "quadrupole_coupling_size_MHz": 20.9, "highest_NQR_line_MHz": 4.42}, "P1": {"Vzz_1e21_V_per_m2": 1.6, "asymmetry": 0.53}, "P2": {"Vzz_1e21_V_per_m2": 0.82, "asymmetry": 0.68}, "O1": {"Vzz_1e21_V_per_m2": 9.44, "asymmetry": 0.07, "isotope": "17O", "quadrupole_coupling_size_MHz": 5.84, "highest_NQR_line_MHz": 1.75}, "O2": {"Vzz_1e21_V_per_m2": -4.01, "asymmetry": 0.06, "isotope": "17O", "quadrupole_coupling_size_MHz": 2.48, "highest_NQR_line_MHz": 0.743}, "O3": {"Vzz_1e21_V_per_m2": 7.49, "asymmetry": 0.95, "isotope": "17O", "quadrupole_coupling_size_MHz": 4.64, "highest_NQR_line_MHz": 1.24}, "O4": {"Vzz_1e21_V_per_m2": 8.14, "asymmetry": 0.65, "isotope": "17O", "quadrupole_coupling_size_MHz": 5.04, "highest_NQR_line_MHz": 1.41}, "O5": {"Vzz_1e21_V_per_m2": 8.61, "asymmetry": 0.85, "isotope": "17O", "quadrupole_coupling_size_MHz": 5.33, "highest_NQR_line_MHz": 1.44}, "O6": {"Vzz_1e21_V_per_m2": 8.94, "asymmetry": 0.59, "isotope": "17O", "quadrupole_coupling_size_MHz": 5.53, "highest_NQR_line_MHz": 1.57}, "O7": {"Vzz_1e21_V_per_m2": 8.4, "asymmetry": 0.44, "isotope": "17O", "quadrupole_coupling_size_MHz": 5.2, "highest_NQR_line_MHz": 1.51}}}, "structure": {"cell": {"a": 14.089, "b": 6.283, "c": 7.351}, "sites": [["Mg", "4c", 0.1905, 0.25, 0.0444], ["Ni", "4a", 0, 0, 0], ["Ti", "4c", 0.1181, 0.25, 0.6424], ["P", "4c", 0.3086, 0.25, 0.6229], ["P", "4c", 0.4287, 0.25, 0.142], ["O", "4c", 0.0058, 0.25, 0.5052], ["O", "4c", 0.0683, 0.25, 0.8689], ["O", "4c", 0.2328, 0.25, 0.4717], ["O", "4c", 0.2461, 0.25, 0.7967], ["O", "4c", 0.4759, 0.25, 0.3288], ["O", "8d", 0.1329, 0.5433, 0.1162], ["O", "8d", 0.1368, 0.5581, 0.6191]], "relaxed_in": "r²SCAN+U (U = 2.4 eV on Ni and 1.4 eV on Ti)", "starting_structure": "a calculated one from the Materials Project"}, "ground_state": {"method": "r²SCAN+U", "program": "our DFT code", "energy_above_hull_meV_per_atom": 37, "magnetic_order": "ferromagnetic", "kind_of_order_is_decided_in_this_method": false}, "notes_on_the_results": {"notes": ["Where the asymmetry is near 1, Vzz's sign and axis say little.", "The remaining notes are on the crystal's structure and ground state.", "The crystal's relaxation moved far from the starting structure.", "The magnetic order is undecided, since the lowest states are too close to rank with confidence."]}, "run_times": {"this_property": ["Our DFT code, r²SCAN+U single point with electric field gradients (56 atoms, 64 k-points, spin-polarised): 3.3 min on 16 vCPUs (Intel Xeon)."]}}